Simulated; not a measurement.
{"formula": "AgPuO4", "space_group": "Cmmm", "property": "magnetic ground state among collinear orders", "method": {"name": "r²SCAN", "program": "dft", "known_error": "On compounds of Ce, Yb and the actinides in our tests, it told rightly whether a magnet has a net moment or is an antiferromagnet in 29 of 41, and gave moments to 30 of 43 that have no magnetic order."}, "notes": ["The moments are spins alone, and a site's is that within a sphere whose radius is about 0.4 of its atom's shortest bond.", "A label such as O2 counts that element's sites, in the structure's order.", "The values with spin–orbit coupling rest on a further run, with no atom moved and the spins started along c. All the others leave it out. A small change in an actinide's spin doesn't show that the coupling matters little.", "A partly filled 5f shell has several states in r²SCAN, and a calculation can end in one that is up to 0.1 eV per atom above the lowest, with another gap and another ranking of the magnetic orders.", "The moments on plutonium are the spins alone, without the orbital moment, which opposes the spin and is usually as large or larger. The real moments on plutonium, and their order, may be quite different, or they may vanish.", "r²SCAN puts the filled 5f levels of plutonium too high and the empty ones too low, which can close a gap.", "Without a U, r²SCAN can turn an insulating oxide or halide with moments into a metal.", "r²SCAN can give a metal moments that are too large, or that the real one lacks, and can choose the wrong order."], "caution": "Some of these results are doubtful; see the notes after them.", "values": {"magnetic_order": "antiferromagnetic", "kind_of_order_is_decided_in_this_method": true, "net_moment_μB_per_formula_unit": 0.0, "site_moments_μB": {"Ag": [0.11, -0.11], "Pu": [1.35, -1.35], "O2": [0.07, -0.07], "O1": [0.12, -0.12]}, "with_spin_orbit": {"sizes_of_spin_moments_μB": {"Pu": 1.22}}, "without_it_on_the_same_k_points": {"sizes_of_spin_moments_μB": {"Pu": 1.36}}, "list_of_orders": [{"order": "the ground state's order (spins opposed in none of the Pu–Pu pairs at 3.48 Å and all at 4.93 Å)", "energy_meV_per_magnetic_atom": -13.2}, {"order": "spins opposed in none of the Pu–Pu pairs at 3.48 Å and half at 4.93 Å", "energy_meV_per_magnetic_atom": -3.2}, {"order": "parallel spins", "energy_meV_per_magnetic_atom": 0}, {"order": "spins opposed in half of the Pu–Pu pairs at 3.48 Å and none at 4.93 Å", "energy_meV_per_magnetic_atom": 22}, {"order": "spins opposed in all of the Pu–Pu pairs at 3.48 Å and none at 4.93 Å", "energy_meV_per_magnetic_atom": 50}]}, "structure": {"cell": {"a": 6.805, "b": 7.14, "c": 3.482}, "sites": [["Ag", "2a", 0, 0, 0], ["Pu", "2c", 0.5, 0, 0.5], ["O", "4g", 0.3118, 0, 0], ["O", "4j", 0, 0.2447, 0.5]], "relaxed_in": "r²SCAN", "starting_structure": "a calculated one from the Alexandria database"}, "ground_state": {"method": "r²SCAN", "program": "dft", "energy_above_hull_meV_per_atom": 50}, "notes_on_the_results": {"notes": ["By their coarse meshes of k-points, the list's energies can be several meV off.", "The crystal's relaxation began in space group C2/m with 6 atoms in the primitive cell, and ended within 0.03 Å of the higher symmetry of space group Cmmm.", "Spins are parallel out to 3.48 Å, and opposed in all of the Pu–Pu pairs at 4.93 Å and in all at 6.04 Å. The spins form alternating (010) layers, 3.6 Å apart.", "This is the lowest state found from 13 collinear starts. The list's distances and energies, per Pu, are from rougher runs with fewer k-points, on the structure relaxed from parallel spins. With the two compared states relaxed and with the full k-points, this state lies 14.5 meV per Pu below parallel spins. The list leaves out further states, from +24 up.", "Spin–orbit coupling takes the ground state's density of states at the Fermi level from 0.10 to 0.12 per eV per atom."]}}